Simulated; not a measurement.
{"formula": "Be(NH3)4Cl2", "space_group": "Pna2_1", "property": "band gap", "method": {"name": "HSE06, without phonons or spin–orbit coupling, but for the values that name the coupling", "program": "dft", "known_error": "In our tests on crystals of molecules or rare-gas atoms, HSE06's gap was 2 to 4.6 eV narrower than our G₀W₀'s and 3.8 narrower than one measured band gap, though 0.3 above one edge of absorption."}, "structure": {"cell": {"a": 9.271, "b": 11.74, "c": 6.61}, "sites": [["Be", "4a", 0.2447, 0.0773, 0.0013], ["N", "4a", 0.0583, 0.0944, 0.0078], ["N", "4a", 0.1783, 0.6237, 0.7233], ["N", "4a", 0.1892, 0.6592, 0.3078], ["N", "4a", 0.2143, 0.4357, 0.4647], ["H", "4a", 0.0035, 0.0186, 1.0095], ["H", "4a", 0.0263, 0.1385, 0.1334], ["H", "4a", 0.0231, 0.1379, 0.8835], ["H", "4a", 0.0738, 0.6485, 0.7022], ["H", "4a", 0.0795, 0.656, 0.2959], ["H", "4a", 0.134, 0.404, 0.5533], ["H", "4a", 0.1754, 0.559, 0.8279], ["H", "4a", 0.186, 0.4179, 0.3177], ["H", "4a", 0.2172, 0.7424, 0.3338], ["H", "4a", 0.1974, 0.8855, -0.0064], ["H", "4a", 0.2322, 0.6895, 0.7894], ["H", "4a", 0.2673, 0.1401, 0.6703], ["Cl", "4a", 0.0319, 0.1819, 0.5002], ["Cl", "4a", 0.1487, 0.3887, 0.9851]], "relaxed_in": "r²SCAN+rVV10", "starting_structure": "a calculated one from the Materials Project"}, "values": {"band_gap_eV": 6.32, "gap_type": "direct", "valence_top_at": "Γ", "conduction_bottom_at": "Γ", "least_direct_gap_eV": 6.32, "band_gap_with_spin_orbit_eV": 6.29}, "ground_state": {"method": "r²SCAN+rVV10", "program": "dft", "energy_above_hull_meV_per_atom": 0, "band_gap_eV": 5.39, "magnetic_order": "none"}, "notes_on_the_results": {"notes": ["The gap with spin–orbit coupling is HSE06's, less the 0.03 eV that the coupling takes from the gap in r²SCAN on this structure."]}, "run_times": {"this_property": ["HSE06 single point with band energies (76 atoms, 12 k-points, bands at 7 k-points): 62 s on 32 vCPUs (Intel Xeon).", "r²SCAN single point, 2 runs (76 atoms): 10 s (18 k-points) and 39 s (60 k-points) on 16 vCPUs.", "r²SCAN single point with band energies, 2 runs (76 atoms, 18 k-points): 13 s (bands at 12 k-points) and 32 s (bands at 38 k-points) on 16 vCPUs (AMD EPYC).", "r²SCAN+SOC single point with band energies (76 atoms, 18 k-points, with a search for the band edges over many further k-points): 2.0 min on 16 vCPUs (AMD EPYC).", "Together these used 90 vCPU-minutes.", "Of these, the runs added for a study of the band edges with spin–orbit coupling (methods run: r²SCAN, r²SCAN+SOC) used 57 vCPU-minutes.", "A calculation may also rest on runs that weren't added for it."]}}